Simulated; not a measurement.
{"formula": "Ca2NiWO6", "space_group": "P2_1/c", "property": "surface energy and band edges", "of": {"face": "(1 0 -1)", "termination": "O, with O at 0.52 Å beneath it as cut"}, "method": {"name": "r²SCAN+U (U = 2.4 eV on Ni and 3 eV on W) on a slab, with HSE06 for the band edges that are marked so", "program": "dft", "known_error": "Magnets with a gap are untested, and on ten faces of other crystals ionisation energies were on average 0.8 eV too low in r²SCAN and 0.4 eV off in HSE06, and up to 1.7 and 1.1 too low. No slab in those tests had a U."}, "notes": ["The slab was started in the crystal's magnetic order, and no other was tried at the face.", "The band edges are the crystal's own, and leave out the face's states in the gap.", "The moments are sizes, for each element's outermost atoms, however deep those lie. Each is within a sphere whose radius is about 0.4 of its atom's shortest bond, so a change in that bond at the face changes the value by that alone.", "The cut isn't flat, but goes round some atoms.", "The cut breaks 18.8 Ca–O (2.32 to 2.66 Å) and 9.4 Ni–O (2.07 to 2.09 Å) bonds per nm², for the two new faces together.", "With a U, the d or f electrons at a face may have several states, and no other was sought.", "The slab is bare and stoichiometric. A learned potential (PET-OMat) chose its cut and starting positions, from which r²SCAN+U relaxed it, with its middle held. A reconstruction may have been missed.", "The values leave out spin–orbit coupling.", "The remaining notes are on the crystal's structure and ground state.", "In our tests on oxides of divalent Mn or Ni, the gap in r²SCAN with a U was mostly too narrow, by up to 1.8 eV.", "r²SCAN+U can choose the wrong magnetic order, or give one to a crystal that really has none."], "caution": "Some of these results are doubtful; see the notes after them.", "values": {"surface_energy_J_per_m2": 1.27, "ionisation_energy_eV": 6.84, "electron_affinity_eV": 3.44, "ionisation_energy_hse06_eV": 7.5, "electron_affinity_hse06_eV": 3.22, "gap_at_face_eV": 2.54, "filled_surface_states_above_valence_top_eV": 0.38, "empty_surface_states_below_conduction_bottom_eV": 0.47, "tensile_surface_stress_averaged_over_directions_N_per_m": 0.1, "outer_atoms_move_out_from_slab_middle_A": {"O": -0.04}, "moment_within_spheres_of_topmost_atoms_μB": {"Ni": 1.61}, "their_moment_within_spheres_in_the_crystal_μB": {"Ni": 1.71}}, "structure": {"cell": {"a": 5.388, "b": 5.553, "c": 9.351, "beta": 124.8}, "sites": [["Ca", "4e", 0.2348, 0.0535, 0.7476], ["Ni", "2a", 0, 0, 0], ["W", "2d", 0.5, 0, 0.5], ["O", "4e", 0.1682, 0.1942, 0.4559], ["O", "4e", 0.2599, 0.7156, 0.4505], ["O", "4e", 0.3497, 0.0279, 0.2591]], "relaxed_in": "r²SCAN+U (U = 2.4 eV on Ni and 3 eV on W)", "starting_structure": "a measured one from the Crystallography Open Database", "slab": {"atoms": 120, "thickness_A": 16.2, "surface_cell": {"a": 5.55, "b": 15.36, "gamma": 90.0}}}, "ground_state": {"method": "r²SCAN+U", "program": "dft", "energy_above_hull_meV_per_atom": 0, "magnetic_order": "antiferromagnetic"}, "notes_on_the_results": {"notes": ["The surface stress isn't converged with thickness: a thinner slab gives -0.2 N/m."]}, "run_times": {"this_property": ["The learned potential PET-OMat, first guess at the structure, which DFT may not use (40 atoms): 10 s on 4 vCPUs (AMD EPYC).", "The learned potential PET-OMat, screening and relaxations of candidate slabs, 4 runs: from 2.1 min (at most 96 atoms, 1 face) to 9.5 min (at most 200 atoms, 9 faces) on 16 vCPUs (AMD EPYC), summing to 19 min.", "r²SCAN+U relaxation in a fixed cell, 8 runs (spin-polarised, cell with vacuum): from 2.1 min (80 atoms, 4 k-points, 9 steps) to 6.4 min (120 atoms, 6 k-points, 7 steps) on 16 vCPUs (AMD EPYC), summing to 29 min.", "r²SCAN+U single point, 16 runs (spin-polarised): from 28 s (40 atoms, 45 k-points) to 4.9 min (120 atoms, 9 k-points, cell with vacuum) on 16 vCPUs (AMD EPYC), summing to 37 min.", "r²SCAN+U single point with band energies, 6 runs (spin-polarised): from 14 s (40 atoms, 12 k-points, bands at 1 k-point) to 11 min (120 atoms, 8 k-points, bands at 18 k-points, cell with vacuum) on 16 vCPUs (AMD EPYC), summing to 41 min.", "HSE06 single point with band energies (40 atoms, 12 k-points, bands at 1 k-point, spin-polarised): 1.9 min on 16 vCPUs (AMD EPYC).", "HSE06 single point, 4 runs (80 atoms, spin-polarised, cell with vacuum): from 48 min (3 k-points) to 1.8 h (4 k-points) on 32 vCPUs (AMD EPYC), summing to 5.5 h.", "Together these used 211 vCPU-hours.", "These runs were for 4 cuts of its faces together."]}}